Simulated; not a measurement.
{"formula": "CaAlTaO5", "space_group": "C2/c", "property": "Seebeck coefficient against doping and temperature", "of": {"carriers": "electrons"}, "method": {"name": "Boltzmann equation at a constant relaxation time, on HSE06's bands with spin–orbit coupling, as our own script fitted them to its levels and r²SCAN's", "program": "The DFT code and BoltzTraP2 26.3.1"}, "notes": ["BoltzTraP2 interpolated the bands from 266 k-points that symmetry leaves distinct, and misses further points near the edges by about 1 meV.", "Each mass is that of one parabolic band with as many electrons and the same conductivity or Seebeck coefficient.", "While one sign of carrier conducts, the coefficient depends on how the relaxation time changes with energy, and not on its length. The second set of values has scattering in proportion to the density of states, which in doped crystals missed measurements by more, nearly always falling short, and sometimes had the wrong sign.", "Doping only moves the Fermi level in the static crystal's bands, which is crude at 10²¹ per cm³. Phonon drag and polarons are left out, and whether the crystal can be so doped or so heated isn't calculated.", "The remaining notes are on the crystal's structure and ground state.", "In a wide-gap oxide of Ti, V, Nb, Ta, Mo or W, the gap in r²SCAN is typically 0 to 15% below the measured edge of absorption, by our tests."], "caution": "Some of these results are doubtful; see the notes after them.", "values": {"net_doping_per_cm3": [1e+18, 1e+19, 1e+20, 1e+21], "seebeck_coefficient_microvolt_per_K": {"300 K": [-574, -378, -203, -89], "600 K": [-706, -509, -316, -149], "900 K": [-769, -571, -374, -190]}, "seebeck_coefficient_with_scattering_by_density_of_states_microvolt_per_K": {"300 K": [-483, -287, -109, -44], "600 K": [-606, -409, -220, -97], "900 K": [-687, -489, -296, -139]}, "seebeck_coefficient_by_axis_microvolt_per_K": {"best conducting": {"300 K": [-582, -387, -213, -98], "600 K": [-720, -522, -329, -158], "900 K": [-780, -582, -385, -198]}, "second": {"300 K": [-557, -361, -181, -39], "600 K": [-652, -454, -258, -72], "900 K": [-693, -495, -297, -102]}, "third": {"300 K": [-530, -333, -148, 12], "600 K": [-613, -414, -218, -32], "900 K": [-661, -463, -266, -77]}}, "conductivity_over_relaxation_time_1e18_per_ohm_m_s": {"300 K": [0.024, 0.24, 2.3, 18], "600 K": [0.02, 0.2, 1.9, 17], "900 K": [0.017, 0.17, 1.7, 16]}, "conductivity_over_relaxation_time_by_axis_1e18_per_ohm_m_s": {"best conducting": {"300 K": [0.055, 0.55, 5.4, 47], "600 K": [0.049, 0.49, 4.9, 46], "900 K": [0.046, 0.46, 4.6, 44]}, "second": {"300 K": [0.011, 0.11, 0.99, 5.3], "600 K": [0.0067, 0.067, 0.63, 3.8], "900 K": [0.0043, 0.043, 0.41, 2.9]}, "third": {"300 K": [0.0066, 0.064, 0.54, 1.5], "600 K": [0.003, 0.03, 0.27, 1.1], "900 K": [0.0016, 0.016, 0.15, 0.86]}}, "fermi_level_above_the_conduction_band_bottom_eV": {"300 K": [-0.1, -0.04, 0.03, 0.14], "600 K": [-0.28, -0.16, -0.04, 0.12], "900 K": [-0.48, -0.31, -0.12, 0.08]}, "conductivity_mass_in_electron_masses": {"300 K": [1.2, 1.2, 1.2, 1.6], "600 K": [1.4, 1.4, 1.5, 1.7], "900 K": [1.6, 1.6, 1.6, 1.8]}, "seebeck_mass_in_electron_masses": {"300 K": [1.9, 1.9, 2.1, 3.1], "600 K": [2.6, 2.6, 2.7, 3.0], "900 K": [2.8, 2.8, 2.8, 2.9]}, "highest_power_factor_over_relaxation_time_1e10_W_per_m_K2_s": {"300 K": 15, "600 K": 38, "900 K": 58}, "doping_at_that_power_factor_per_cm3": {"300 K": 7e+20, "600 K": 1e+21, "900 K": 1e+21}, "seebeck_coefficient_at_that_power_factor_microvolt_per_K": {"300 K": -104, "600 K": -149, "900 K": -190}, "gap_of_these_bands_eV": 5.54}, "structure": {"cell": {"a": 6.719, "b": 8.939, "c": 7.368, "beta": 114.4}, "sites": [["Ca", "4e", 0, 0.3325, 0.25], ["Al", "4e", 0, 0.6835, 0.25], ["Ta", "4a", 0, 0, 0], ["O", "4e", 0, 0.0744, 0.25], ["O", "8f", 0.1037, 0.2038, 0.6128], ["O", "8f", 0.1913, 0.4419, 0.9127]], "relaxed_in": "r²SCAN", "starting_structure": "a calculated one from the Materials Project"}, "ground_state": {"method": "r²SCAN", "program": "dft", "energy_above_hull_meV_per_atom": 7, "magnetic_order": "none"}, "notes_on_the_results": {"notes": ["The bands are r²SCAN's, corrected by a fit to HSE06's own levels at 40 k-points. Near the edges the fit misses a point that is left out of it by about 2 meV, on average.", "The bands have a gap of 5.54 eV, against a gap of 4.44 eV in r²SCAN with spin–orbit coupling.", "Within 0.3 eV of their bottom, the conduction bands have minima at Γ (one valley) and at the zone-boundary point k = (0, 1, 0) (one valley, 0.08 eV higher). Here k is in the reciprocal axes of the conventional cell. Valleys with a barrier of under 15 meV between them count as one.", "The values without an axis are for grains of all orientations side by side. In so low a symmetry the axes are the conductivity's principal ones, which are found anew at each doping and temperature. It can conduct under 5% as well along the third as it does at best, so the coefficient there is of little use.", "The highest power factor is sought among the dopings of 10¹⁷ to 10²¹ per cm³ that give the coefficient the carriers' own sign, and leave the Fermi level within 0.5 eV of the gap. At 600 and 900 K it is still rising at one of those limits."], "on_the_method": {"known_error": "In our only tests with gaps over 1 eV in r²SCAN, on three oxides and TiCoSb, whose gaps reach 2.2 eV, it fell short of all 14 measured coefficients, typically by a third."}}, "run_times": {"this_property": ["r²SCAN+SOC single point with band energies, 4 runs (16 atoms, 48 k-points): from 13 s (bands at 10 k-points) to 38 s (bands at 115 k-points) on 16 vCPUs (AMD EPYC), summing to 1.9 min.", "Gaussian-process model of a hybrid's correction to the bands, 3 runs: 2 s each on 4 vCPUs (Intel Xeon), summing to 6 s.", "HSE06+SOC single point with band energies, 2 runs (16 atoms, 3×3×3 k-mesh, light settings): 1.9 min (bands at 12 k-points) and 2.3 min (bands at 18 k-points) on 16 vCPUs (AMD EPYC).", "BoltzTraP2, band interpolation and Boltzmann transport (16 atoms, 15 bands, 266 irreducible k-points): 4 s on 4 vCPUs (Intel Xeon).", "BoltzTraP2, band interpolation and search for valleys (16 atoms, 15 bands, 266 irreducible k-points): 2 s on 4 vCPUs (Intel Xeon).", "Together these used 99 vCPU-minutes."]}}